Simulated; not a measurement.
{"formula": "Y6In3O2", "space_group": "I4/mmm", "property": "relaxed structure and formation energy", "method": {"name": "r²SCAN", "program": "dft", "known_error": "On alloys and other crystals with few anions or none in our tests, it missed measured formation enthalpies by 0.05 eV per atom and volumes by 1.5% on average. Its competing phases and elements may have used any of our builds. Put on one zero, their energies agreed within 0.13 meV per atom in nine of ten, but about one magnetic run in fifty ended in another state."}, "notes": ["A learned potential took the relaxation's first steps, and DFT finished it. No distortion of lower symmetry was looked for, except any that an order of spins or orbitals brings, so the crystal may be unstable against one.", "The hull is built from a list of measured and predicted phases of these elements, in the same method. Most of those were relaxed by a learned potential and then loosely by DFT, which in a few left the potential's cell as it was.", "In our tests the cohesive energies of 22 transition metals missed by 0.4 eV per atom on average, and a compound carries its elements' errors in proportion.", "The states at the Fermi level are averaged over about 0.1 eV.", "A label such as Y1 counts that element's sites, in the structure's order.", "The formation energy is relative to hcp Y (ferromagnetic in r²SCAN, unlike the real metal; the moments lower that metal by about 40 meV per Y atom), tetragonal In and O₂ molecules.", "Our list of phases has no other structure of this formula, so none was compared."], "structure": {"cell": {"a": 4.684, "c": 24.672}, "sites": [["Y", "4e", 0, 0, 0.3045], ["Y", "8g", 0, 0.5, 0.085], ["In", "2a", 0, 0, 0], ["In", "4e", 0, 0, 0.1755], ["O", "4e", 0, 0, 0.3994]], "relaxed_in": "r²SCAN", "before_relaxation": {"source": "a calculated one from the Alexandria database", "space_group": "I4/mmm", "cell": {"a": 4.704, "c": 24.825}, "sites": [["Y", "4e", 0, 0, 0.3044], ["Y", "8g", 0, 0.5, 0.0851], ["In", "2a", 0, 0, 0], ["In", "4e", 0, 0, 0.1758], ["O", "4e", 0, 0, 0.3992]]}}, "values": {"formation_energy_eV_per_atom": -1.489, "energy_above_hull_meV_per_atom": 88, "cohesive_energy_eV_per_atom": 4.91, "band_gap_eV": 0.0, "states_at_fermi_level_per_eV_per_atom": 0.41, "unenhanced_sommerfeld_coefficient_mJ_per_K2_per_mol_of_atoms": 0.97, "density_g_per_cm3": 5.58, "volume_Å3_per_atom": 24.61, "magnetic_order": "none", "dimensions_of_bonding": 3, "is_polar": false, "nearest_neighbours_Å": {"Y–O": 2.34, "Y–In": 3.14}, "neighbours": {"Y1": "1 O at 2.34 Å, 5 In (1 at 3.18 and 4 at 3.35 Å) and 4 Y at 3.59 Å", "Y2": "2 O at 2.37 Å (161° apart), 4 In (2 at 3.14 and 2 at 3.24 Å) and 6 Y (4 at 3.31 and 2 at 3.59 Å)", "In1": "8 Y at 3.14 Å [distorted cube]", "In2": "9 Y (1 at 3.18, 4 at 3.24 and 4 at 3.35 Å)", "O": "5 Y (1 at 2.34 and 4 at 2.37 Å) [OY₅ square pyramid]"}, "lowest_mixture_of_other_formulas": [{"formula": "Y3In2", "space_group": "I4/mcm", "share_of_atoms": 0.606, "formation_energy_eV_per_atom": -0.592, "structure_is_by_analogy": true}, {"formula": "Y2O3", "space_group": "Ia-3", "share_of_atoms": 0.303, "formation_energy_eV_per_atom": -3.871, "structure_is_from": "the Materials Project"}, {"formula": "Y2In", "space_group": "P6_3/mmc", "share_of_atoms": 0.091, "formation_energy_eV_per_atom": -0.495, "structure_is_from": "the Materials Project"}], "energy_above_that_mixture_meV_per_atom": 88}, "notes_on_the_results": {"notes": ["No lower state came from starting with parallel spins."]}, "run_times": {"relaxation_and_ground_state": ["The learned potential PET-MAD, first guess at the structure, which DFT may not use (11 atoms): 15 s on 4 vCPUs (AMD EPYC).", "r²SCAN single point, 4 runs (11 atoms): from 8 s (128 k-points, light settings) to 51 s (324 k-points) on 4 vCPUs, summing to 90 s.", "r²SCAN single point (11 atoms, 128 k-points, spin-polarised, light settings): 3 s on one H100 GPU.", "r²SCAN relaxation (11 atoms, 128 k-points, 5 steps): 13 s on 4 vCPUs (Intel Xeon 6975P-C).", "r²SCAN single point with band energies (11 atoms, 243 k-points, bands at 87 k-points): 40 s on 4 vCPUs (Intel Xeon Platinum 8124M).", "Together these used 11 vCPU-minutes and 3 s of an H100."]}}